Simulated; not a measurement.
{"formula": "LiInNpCl6", "space_group": "P-31c", "property": "band gap", "method": {"name": "HSE06, without phonons or spin–orbit coupling", "program": "dft", "known_error": "We have no test on such magnets, and in our tests on four magnetic dioxides of actinides HSE06 missed the measured gap by 0.3 eV on average."}, "notes": ["The least direct gap is taken within one spin.", "HSE06's band edges were sought on its k-mesh, at points where the ground state's bands lie at or near their edges, and where its own levels pointed to a narrower gap. So a place that symmetry doesn't fix is usually taken from those bands, and is only rough.", "Spin–orbit coupling, which is left out, splits a partly filled f shell, and may change this gap markedly.", "Coordinates of k are in the reciprocal axes of the conventional cell.", "The remaining notes are on the crystal's structure and ground state.", "A partly filled 5f shell has several states in r²SCAN, and a calculation can end in one that is up to 0.1 eV per atom above the lowest, with another gap and another ranking of the magnetic orders.", "The ground state's moments on neptunium are the spins alone, without the orbital moments that spin–orbit coupling brings. The real moments on neptunium, and their order, may be quite different, or they may vanish.", "r²SCAN puts the filled 5f levels of neptunium too high and the empty ones too low, so the real gap may be much wider than r²SCAN's, as it was by 1.5 to 2 eV in our tests of three dioxides.", "r²SCAN+rVV10 can choose the wrong magnetic order, or give one to a crystal that really has none."], "caution": "The crystal's structure or ground state is in some doubt; see the notes after the results.", "structure": {"cell": {"a": 6.688, "c": 13.453}, "sites": [["Li", "2c", "1/3", "2/3", 0.25], ["In", "2b", 0, 0, 0], ["Np", "2d", "2/3", "1/3", 0.25], ["Cl", "12i", -0.005, 0.3646, 0.6397]], "relaxed_in": "r²SCAN+rVV10", "starting_structure": "a calculated one from the Alexandria database"}, "values": {"band_gap_eV": 2.0, "gap_type": "between opposite spins", "valence_top_at": "Γ", "conduction_bottom_at": "M", "least_direct_gap_eV": 2.12, "least_direct_gap_at": "near k = (0.33, 0.33, 0.37)", "band_gap_with_spin_orbit_eV": null}, "ground_state": {"method": "r²SCAN+rVV10", "program": "dft", "energy_above_hull_meV_per_atom": 121, "band_gap_eV": 1.13, "band_gap_with_spin_orbit_eV": 1.08, "magnetic_order": "ferromagnetic", "kind_of_order_is_decided_in_this_method": false}, "notes_on_the_results": {"notes": ["The valence top is in the minority spin, and the conduction bottom in the other.", "HSE06 with spin–orbit coupling isn't set up here for magnets. The change that the coupling makes in r²SCAN+rVV10 would leave a gap of 1.94 eV, but what it does to this partly filled shell there needn't hold in HSE06.", "The remaining notes are on the crystal's structure and ground state.", "The magnetic order is undecided, since the lowest states are too close to rank with confidence.", "The gap depends on the order: in r²SCAN+rVV10 and on the same k-points, another state, with opposed spins and no net moment, has a gap that is 0.05 eV wider."]}, "run_times": {"this_property": ["HSE06 single point with band energies (18 atoms, 18 k-points, bands at 5 k-points, spin-polarised): 4.7 min on 16 vCPUs (Intel Xeon).", "HSE06 single point with band energies (18 atoms, 18 k-points, bands at 5 k-points, spin-polarised): 3.4 min on 32 vCPUs (Intel Xeon).", "PBEsol+U single point, 2 runs (18 atoms, 12 k-points, spin-polarised): 12 s to 1.9 min each on 4 vCPUs (Intel Xeon).", "PBEsol+U search for the lowest filling of the orbitals (18 atoms, 12 k-points, spin-polarised, light settings): 3.1 min on 4 vCPUs (Intel Xeon).", "Together these used 3.4 vCPU-hours."]}}